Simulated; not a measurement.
{"formula": "MnCu4Au", "space_group": "Pmmm", "property": "plasma frequency and Fermi velocity", "method": {"name": "r²SCAN", "program": "The DFT code and BoltzTraP2 26.3.1", "known_error": "In our tests on 28 metals, its plasma frequencies missed the measured ones by 13% in the median and were mostly too high, most of all in the magnets Fe and FeSn, at 1.7 and 2.6 times the measured."}, "notes": ["BoltzTraP2 interpolated the bands from 1985 irreducible k-points. The sums over the Fermi surface are at 300 K, without spin–orbit coupling. The plasma frequency is Drude's, unscreened. All electrons are taken to have one mean free path λ, which isn't calculated. Correlations that make electrons heavier are left out.", "These are the figures of the magnetic order that is given, and can change much with that order.", "The remaining notes are on the crystal's structure and ground state.", "r²SCAN can give a metal moments that are too large, or that the real one lacks, and can choose the wrong order."], "caution": "The crystal's structure or ground state is in some doubt; see the notes after the results.", "structure": {"cell": {"a": 2.752, "b": 3.471, "c": 8.236}, "sites": [["Mn", "1a", 0, 0, 0], ["Cu", "2q", 0, 0, 0.316], ["Cu", "2t", 0.5, 0.5, 0.1654], ["Au", "1h", 0.5, 0.5, 0.5]], "relaxed_in": "r²SCAN", "starting_structure": "a calculated one from the Alexandria database"}, "values": {"plasma_frequency_eV": 4.12, "rms_fermi_velocity_1e5_m_per_s": 5.19, "resistivity_times_mean_free_path_1e-16_ohm_m2": 16.3, "lowest_plasma_frequency_eV": 3.57, "highest_plasma_frequency_eV": 4.45, "resistivity_times_mean_free_path_along_best_axis_1e-16_ohm_m2": 13.5, "resistivity_times_mean_free_path_along_worst_axis_1e-16_ohm_m2": 22.1}, "ground_state": {"method": "r²SCAN", "program": "dft", "energy_above_hull_meV_per_atom": 95, "magnetic_order": "antiferromagnetic"}, "notes_on_the_results": {"notes": ["The plasma frequency is 4.45 eV along b, 4.28 along a and 3.57 along c, with a root mean square of 4.12. On their own k-mesh, these sums have 0.32 states per eV and atom at the Fermi level.", "The resistivity times λ is 13.5 × 10⁻¹⁶ Ω m² along b, 15.5 along a and 22.1 along c, with a harmonic mean of 16.3.", "The remaining notes are on the crystal's structure and ground state.", "In its magnetic order, a distortion shifts atoms by up to 0.03 Å, which is averaged out in the structure that is given."]}, "run_times": {"this_property": ["r²SCAN single point with band energies, 28 runs (24 atoms, 336 k-points, spin-polarised): from 99 s (bands at 154 k-points) to 4.3 min (bands at 144 k-points) on 16 vCPUs (Intel Xeon), summing to 86 min.", "BoltzTraP2, band interpolation and Boltzmann transport, 5 runs (24 atoms, 20 bands): from 5 s (45 irreducible k-points) to 27 s (1,985 irreducible k-points) on 4 vCPUs, summing to 58 s.", "Together these used 23 vCPU-hours."]}}